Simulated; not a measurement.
{"formula": "Na5WO4N", "space_group": "Cmc2_1", "property": "elastic stiffness", "method": {"name": "r²SCAN, from the stresses under strains of about 1% with the atoms relaxed, at 0 K", "program": "dft", "known_error": "In our tests of r²SCAN on semiconductors and insulators without moments, the bulk modulus was typically 6% from the measured one (167 crystals), and the shear modulus 4%, mostly too high (57)."}, "notes": ["The constants are the independent ones, in Voigt's notation, with x along a and y in the plane of a and b.", "The first three moduli are a polycrystal's, as Hill's means of Reuss's and Voigt's bounds, and they give the sound speeds and the Debye temperature. The hydrostatic bulk modulus is a single crystal's, in the limit of zero pressure. The minimum conductivity is Cahill's estimate of what vibrations alone would carry in the same solid fully disordered, at high temperature, and isn't the crystal's.", "An elastically stable crystal can still have unstable vibrations.", "The values leave out spin–orbit coupling.", "The remaining notes are on the crystal's structure and ground state.", "In a wide-gap oxide of Ti, V, Nb, Ta, Mo or W, the gap in r²SCAN is typically 0 to 15% below the measured edge of absorption, by our tests."], "values": {"bulk_modulus_GPa": 63.9, "shear_modulus_GPa": 38.0, "young_modulus_GPa": 95.1, "poisson_ratio": 0.25, "elastically_stable": true, "elastic_constants_GPa": {"C11": 130, "C12": 47.0, "C13": 23.1, "C22": 104, "C23": 39.9, "C33": 121, "C44": 38.8, "C55": 28.2, "C66": 46.1}, "density_g_per_cm3": 4.2, "hydrostatic_bulk_modulus_GPa": 63.9, "bulk_modulus_bounds_GPa": [63.9, 64.0], "shear_modulus_bounds_GPa": [37.0, 39.0], "universal_anisotropy_index": 0.28, "bulk_over_shear_modulus": 1.68, "young_moduli_along_x_y_z_GPa": [109, 78.9, 106], "linear_compressibilities_along_x_y_z_per_TPa": [4.78, 5.29, 5.59], "longitudinal_sound_speed_km_per_s": 5.22, "transverse_sound_speed_km_per_s": 3.01, "mean_sound_speed_km_per_s": 3.34, "debye_temperature_K": 417, "minimum_lattice_thermal_conductivity_W_per_m_K": 1.1}, "structure": {"cell": {"a": 9.808, "b": 5.758, "c": 10.557}, "sites": [["Na", "4a", 0, 0.0878, 0], ["Na", "8b", 0.1848, 0.1511, 0.2308], ["Na", "8b", 0.1919, 0.4816, 0.4799], ["W", "4a", 0, 0.2906, 0.7156], ["O", "8b", 0.1354, 0.2221, 0.8459], ["O", "8b", 0.1366, 0.1691, 0.6012], ["N", "4a", 0, 0.4057, 0.1859]], "relaxed_in": "r²SCAN", "starting_structure": "a calculated one from the Materials Project"}, "ground_state": {"method": "r²SCAN", "program": "dft", "energy_above_hull_meV_per_atom": 0, "magnetic_order": "none"}, "run_times": {"this_property": ["r²SCAN relaxation in a fixed cell for the elastic constants, 7 runs (22 atoms, 75 k-points): from 17 s (3 steps) to 34 s (5 steps) on 16 vCPUs (AMD EPYC), summing to 3.1 min."]}}